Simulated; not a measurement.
{"formula": "Cu2CoTi3(PO4)6", "space_group": "P1", "property": "Bader charges", "method": {"name": "r²SCAN+U (U = 3 eV on Cu, 2.3 eV on Co and 1.4 eV on Ti), with Bader's analysis of the density", "program": "our DFT code", "known_error": "In our tests on over 100 crystals, our DFT code's and VASP's mean charges of an element differed by 0.01 e in the median, and by about 0.3 e at most, in perchlorates, where our DFT code's match a calculation with all the electrons."}, "notes": ["Sites are numbered by element in the order of the structure's list, and are given only where an element's atoms differ by 0.05 e or more.", "A Bader charge is not an oxidation state: in a salt it's usually smaller, and in an alloy it also counts how the atoms share the space.", "Our own script averages the atoms' charges, and gives any maximum of the density on a bond between two like atoms of a non-metal or metalloid to those atoms.", "The remaining notes are on the crystal's structure and ground state.", "In our tests on ten oxides and oxychlorides of divalent Cu, the gap in r²SCAN with a U missed measured ones by 0.4 eV on average, and was from 1.0 too narrow to 0.4 too wide.", "r²SCAN+U can choose the wrong magnetic order, or give one to a crystal that really has none.", "Where Cu is beyond divalent, the gap and the moments can be false: r²SCAN with a U gave both to LaCuO₃, whose films are paramagnetic metals (Wang et al., arXiv:2504.07369, 2025).", "With a U, an order of the d orbitals can distort a crystal far more than it really does."], "caution": "The crystal's structure or ground state is in some doubt; see the notes after the results.", "values": {"mean_charges_e": {"Cu": 1.37, "Co": 1.54, "Ti": 2.48, "P": 3.9, "O": -1.46}, "charges_of_unlike_sites_e": {"O1": -1.47, "O2": -1.48, "O3": -1.47, "O4": -1.47, "O5": -1.43, "O6": -1.44, "O7": -1.46, "O8": -1.46, "O9": -1.44, "O10": -1.43, "O11": -1.52, "O12": -1.44, "O13": -1.44, "O14": -1.44, "O15": -1.42, "O16": -1.52, "O17": -1.51, "O18": -1.44, "O19": -1.44, "O20": -1.53, "O21": -1.47, "O22": -1.5, "O23": -1.45, "O24": -1.47}, "mean_basin_volumes_Å3": {"Cu": 10.6, "Co": 8.8, "Ti": 6.8, "P": 2.8, "O": 15.1}}, "structure": {"cell": {"a": 8.322, "b": 8.338, "c": 8.569, "alpha": 92.03, "beta": 118.25, "gamma": 118.39}, "sites": [["Cu", "1a", 0, 0, 0], ["Cu", "1a", 0.0038, 0.501, 0.5068], ["Co", "1a", 0.7205, 0.1365, 0.8631], ["Ti", "1a", 0.2967, 0.8625, 0.1539], ["Ti", "1a", 0.3008, 0.3587, 0.656], ["Ti", "1a", 0.715, 0.6431, 0.3573], ["P", "1a", 0.2148, 0.9525, 0.7581], ["P", "1a", 0.2191, 0.4469, 0.9717], ["P", "1a", 0.4853, 0.7443, 0.5394], ["P", "1a", 0.5316, 0.2528, 0.4735], ["P", "1a", 0.8008, 0.5556, 0.0401], ["P", "1a", 0.8042, 0.0473, 0.2604], ["O", "1a", 0.0229, 0.7553, 0.5947], ["O", "1a", 0.0552, 0.2541, 0.9683], ["O", "1a", 0.1803, 0.9521, 0.9218], ["O", "1a", 0.1819, 0.432, 0.7767], ["O", "1a", 0.2029, 0.1199, 0.693], ["O", "1a", 0.2069, 0.6178, 0.0236], ["O", "1a", 0.3025, 0.5849, 0.5594], ["O", "1a", 0.343, 0.0946, 0.2786], ["O", "1a", 0.3687, 0.8109, 0.3836], ["O", "1a", 0.416, 0.3235, 0.5257], ["O", "1a", 0.425, 0.9746, 0.817], ["O", "1a", 0.4497, 0.4989, 0.1193], ["O", "1a", 0.5719, 0.654, 0.4679], ["O", "1a", 0.5766, 0.0055, 0.1934], ["O", "1a", 0.5769, 0.5154, 0.883], ["O", "1a", 0.6559, 0.1946, 0.621], ["O", "1a", 0.6777, 0.897, 0.7277], ["O", "1a", 0.6992, 0.4139, 0.4385], ["O", "1a", 0.82, 0.8916, 0.3437], ["O", "1a", 0.8281, 0.3987, 0.0022], ["O", "1a", 0.837, 0.5868, 0.2354], ["O", "1a", 0.839, 0.0415, 0.1024], ["O", "1a", 0.976, 0.757, 0.0531], ["O", "1a", 0.9773, 0.246, 0.421]], "relaxed_in": "r²SCAN+U (U = 3 eV on Cu, 2.3 eV on Co and 1.4 eV on Ti)", "starting_structure": "a calculated one from the Materials Project"}, "ground_state": {"method": "r²SCAN+U", "program": "our DFT code", "energy_above_hull_meV_per_atom": 45, "magnetic_order": "antiferromagnetic", "kind_of_order_is_decided_in_this_method": false}, "notes_on_the_results": {"notes": ["The remaining notes are on the crystal's structure and ground state.", "The crystal's relaxation began in space group R3 with 36 atoms in the primitive cell, and didn't keep that symmetry.", "The magnetic order is undecided, since the lowest states are too close to rank with confidence.", "The electrons with a U may settle in several states, and the search for others didn't end, so a lower one may have been missed."]}, "run_times": {"this_property": ["Our DFT code, r²SCAN+U single point with Bader charges, with its SCF unconverged (72 atoms, 60 k-points, spin-polarised): 34 min on 16 vCPUs (AMD EPYC).", "Our DFT code, r²SCAN+U single point with Bader charges (72 atoms, 60 k-points, spin-polarised): 16 min on 32 vCPUs (AMD EPYC).", "Together these used 17 vCPU-hours."]}}